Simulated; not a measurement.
{"formula": "FeTe2", "space_group": "Pnnm", "property": "a U for most anions' p and metals' d shells, and the gap", "method": {"name": "ACBN0, starting from the crystal as relaxed in r²SCAN", "program": "Octopus 16.4; Quantum ESPRESSO 7.5", "run_in": "PBEsol+U by ACBN0", "as_run": ["Octopus calculated a U, less its J, for each shell below, from its own orbitals and occupations by ACBN0, self-consistently in PBEsol, without spin or spin–orbit coupling and with no atom moved."], "by_quantity": ["band gap: PBEsol with ACBN0's U's"], "in_general": "ACBN0 gives most anions' p shells and most metals' filled or filling d shells a U, from their Hartree–Fock energy, self-consistently in PBEsol without spin–orbit coupling. Its orbitals aren't orthogonalised, which can change gaps by 1 eV. A magnet starts from its ground state's order, and its orbitals' states aren't searched. On 67 crystals, four magnetic, our tests missed measured gaps by 0.5 eV on average, and by up to 2.4. Octopus calculates the U's and the bands, and Quantum ESPRESSO checks the gap with the same U's. Our own scripts read the gaps from them."}, "notes": ["Octopus calculated a U, less its J, for each shell below, from its own orbitals and occupations by ACBN0, self-consistently in PBEsol, without spin or spin–orbit coupling and with no atom moved.", "Hubbard U: Fe 3d 5.75 and Te 5p 3.32 eV. No other shell gets one. A state counts towards a U by its share on that shell, so the U is smaller, often by half, where the shell's band mixes with another.", "The band edges were sought on the k-mesh, and at the ground state's own edges and nearest valleys."], "values": {"band_gap_by_ACBN0_in_eV": 0.68, "mean_U_of_the_most_electronegative_anion's_p_shell_by_ACBN0_in_eV": 3.3}, "structure": {"cell": {"a": 5.246, "b": 6.246, "c": 3.88}, "sites": [["Fe", "2a", 0, 0, 0], ["Te", "4g", 0.2241, 0.363, 0]], "relaxed_in": "r²SCAN", "starting_structure": "a calculated one from the Materials Project"}, "notes_on_the_results": {"notes": ["Band gap: those U's give 0.68 eV (Quantum ESPRESSO, which checks it, gives 0.70 eV). It is indirect, and the least direct one is 0.99 eV. In plain PBEsol, on the same structure, there is no gap."]}, "run_times": {"this_calculation": ["Octopus, PBEsol ACBN0 self-consistent DFT+U ground state with a second run without U (6 atoms, 4×4×4 k-mesh, 24×32×38 real-space grid): 12 min on 16 vCPUs (Intel Xeon)."]}}